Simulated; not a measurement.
{"conductor": "Ru (hcp)", "space_group": "P6_3/mmc (194)", "shape": "a free-standing (0001) film", "atoms_in_the_bare_cut's_repeat": "Ru5", "cover_on_the_upper_face": "F", "nominal_thickness_nm_at_r²SCAN's_lattice": 1.07, "series": ["The (0001) films of Ru (hcp), with F on the upper face", "Covers on the 1.07 nm (0001) film of Ru (hcp)"], "about": "The ballistic conductance counts the channels that are open along the current, with the atoms at rest. It's the most that this perfect periodic structure could pass, with ideal contacts, and isn't a resistivity: a real line conducts far less once it's longer than a mean free path, and roughness can scatter its surface's states most.", "method": "Plane-wave PAW DFT in VASP, in r²SCAN, PBEsol and RPBE, at 450 eV, with the datasets F and Ru_pv, about 13 Å of vacuum and no dipole correction. The structure is r²SCAN's, and in PBEsol and RPBE it's scaled evenly to that method's own bulk volume, without being relaxed again. The self-consistent run, which gives the work function, has a Gaussian smearing of 0.06 eV, and k-points that span 60 Å or more. In its fixed potential we took the bands and their slopes at 1474 k-points in r²SCAN, on a mesh that is 3 times as fine near the Fermi level. Our own script then continued each level linearly across its cell of that mesh, found the chemical potential at 300 K, and averaged the number of open channels over the electrons' energies. The bulk's values are calculated likewise, along the same direction. The nominal thickness is that of a layer that holds the conductor's atoms at the bulk's mean volume for an atom. The adsorption energy is over the bare film and half of a molecule of F2, at 0 K and with no zero-point energy, so a negative one binds. 1 fΩ m² is 10⁻¹⁵ Ω m², and one quantum is 77.5 µS.", "structure_found_by": "It's a flat cut through the crystal. It keeps r²SCAN's bulk lattice along its plane, in the shortest repeat. PBEsol relaxed all its atoms, both as cut and from a shaken start with no symmetry. The shaken one ended no lower, to within 4 meV, so r²SCAN then relaxed the other. Longer repeats and other packings weren't searched, so it needn't be the lowest form, and a real film might reconstruct or break up. One F atom in each 2 of those repeats was then set on the upper face at 6 places in turn, and the whole film was shaken and relaxed in PBEsol. Those ended up to 0.17 eV apart, and r²SCAN relaxed the lowest, in any symmetry that it nearly had and that cost it no energy. It did the same for the next that was over 0.02 eV higher, and this is the lower of the two. Other coverages, other orders and starts beneath the face weren't tried. The cover has one atom in every 2 repeats of the bare film, or 7.9 per nm². It's perfectly ordered, so it changes the bands but scatters nothing. Its atoms lie 2.7 Å apart, in rows that are 4.7 Å apart and run at 60° to [11-20] and 30° to [1-100]. r²SCAN's relaxation has 0.1 eV of smearing, and k-points that span 40 Å or more. With those it also tried a start with parallel moments and one with mixed signs. No moment of 0.1 μB stayed that lowers the cell by 3 meV, so the final runs start with no spin.", "tests": "Our sums gave free electrons' exact conductance within 1% in one, two and three dimensions, but they can miscount at a node or a small gap, usually upwards, unless the mesh there is very fine. Several metals' bulk conductances are within about 1% of those that a second code, our DFT code, gave by another method, and CoSi's and CuAl2's within 3%. A finer mesh moved most tested bulks' by at most about 1%. In seven films, of Cu, Ru, Mo, NiAl, MoP, CoSi and NbAs, a cutoff of 600 eV, 5 Å more vacuum, denser k-points or a finer mesh for the bands moved r²SCAN's conductance by at most 1.1%, its excess energy by 0.4% and its work function by 0.03 eV (0.7%). ", "lab_check": "The conductance hasn't been checked against measurements. The work functions missed our check, on 24 clean faces of ten elements, in films of 1.5 nm or more, against Derry, Kern and Worth's recommended values (as arXiv:1902.07811 quotes them). On average r²SCAN's were 0.28 eV (5.9%) off, PBEsol's 0.20 eV (4.2%) and RPBE's 0.41 eV (8.7%), mostly too low, where our mark was 5%. Their changes between faces were 38 to 43% off, against a mark of 35%, though about 89% had the right sign.", "results": {"r²SCAN": {"ballistic_conductance_along": {"[11-20]": {"in_quanta_of_2e2_over_h_per_nm_of_width": 19.2, "per_area_of_the_cross_section_per_fOhm_m2": 1.4, "the_bulk's_per_fOhm_m2": 1.46, "over_the_bulk's": 0.957, "over_the_bare_film's": 0.79, "quanta_with_the_chemical_potential_shifted_by_eV": {"-0.2": 16.9, "-0.1": 18.3, "+0.1": 20.3, "+0.2": 20.5}, "conductivity_over_the_bulk's_if_all_states_had_one_lifetime": 0.696}, "[1-100]": {"in_quanta_of_2e2_over_h_per_nm_of_width": 20.3, "per_area_of_the_cross_section_per_fOhm_m2": 1.47, "the_bulk's_per_fOhm_m2": 1.41, "over_the_bulk's": 1.05, "over_the_bare_film's": 0.848, "quanta_with_the_chemical_potential_shifted_by_eV": {"-0.2": 17.9, "-0.1": 19.6, "+0.1": 21.1, "+0.2": 21.5}, "conductivity_over_the_bulk's_if_all_states_had_one_lifetime": 0.78}}, "density_of_states_at_the_chemical_potential_per_eV_and_atom_of_the_conductor": 1.02, "the_bulk's_density_of_states": 0.771, "mean_of_the_two_faces'_work_functions_eV": 5.66, "adsorption_energy_eV_per_atom": -3.19}, "PBEsol": {"lengths_scaled_by": 0.9942, "ballistic_conductance_along": {"[11-20]": {"in_quanta_of_2e2_over_h_per_nm_of_width": 19.5, "per_area_of_the_cross_section_per_fOhm_m2": 1.43, "the_bulk's_per_fOhm_m2": 1.47, "over_the_bulk's": 0.97, "over_the_bare_film's": 0.788, "quanta_with_the_chemical_potential_shifted_by_eV": {"-0.2": 16.7, "-0.1": 18.5, "+0.1": 20.6, "+0.2": 20.8}, "conductivity_over_the_bulk's_if_all_states_had_one_lifetime": 0.709}, "[1-100]": {"in_quanta_of_2e2_over_h_per_nm_of_width": 20.5, "per_area_of_the_cross_section_per_fOhm_m2": 1.5, "the_bulk's_per_fOhm_m2": 1.42, "over_the_bulk's": 1.06, "over_the_bare_film's": 0.842, "quanta_with_the_chemical_potential_shifted_by_eV": {"-0.2": 17.9, "-0.1": 19.7, "+0.1": 21.4, "+0.2": 21.7}, "conductivity_over_the_bulk's_if_all_states_had_one_lifetime": 0.786}}, "density_of_states_at_the_chemical_potential_per_eV_and_atom_of_the_conductor": 1.04, "the_bulk's_density_of_states": 0.777, "mean_of_the_two_faces'_work_functions_eV": 5.68, "adsorption_energy_eV_per_atom": -3.03}, "RPBE": {"lengths_scaled_by": 1.0099, "ballistic_conductance_along": {"[11-20]": {"in_quanta_of_2e2_over_h_per_nm_of_width": 19.2, "per_area_of_the_cross_section_per_fOhm_m2": 1.38, "the_bulk's_per_fOhm_m2": 1.43, "over_the_bulk's": 0.965, "over_the_bare_film's": 0.796, "quanta_with_the_chemical_potential_shifted_by_eV": {"-0.2": 16.6, "-0.1": 18.1, "+0.1": 20.4, "+0.2": 20.4}, "conductivity_over_the_bulk's_if_all_states_had_one_lifetime": 0.701}, "[1-100]": {"in_quanta_of_2e2_over_h_per_nm_of_width": 20.2, "per_area_of_the_cross_section_per_fOhm_m2": 1.45, "the_bulk's_per_fOhm_m2": 1.38, "over_the_bulk's": 1.05, "over_the_bare_film's": 0.851, "quanta_with_the_chemical_potential_shifted_by_eV": {"-0.2": 17.6, "-0.1": 19.3, "+0.1": 21.2, "+0.2": 21.4}, "conductivity_over_the_bulk's_if_all_states_had_one_lifetime": 0.779}}, "density_of_states_at_the_chemical_potential_per_eV_and_atom_of_the_conductor": 1.14, "the_bulk's_density_of_states": 0.845, "mean_of_the_two_faces'_work_functions_eV": 5.47, "adsorption_energy_eV_per_atom": -2.7}}, "agreement_on_the_conductance_per_area": {"[11-20]": {"range_across_methods_as_percent_of_their_mean": 3, "it_is": "within 3% of the bulk's in at least one method"}, "[1-100]": {"range_across_methods_as_percent_of_their_mean": 3, "it_is": "above the bulk's in every method"}}, "inside_the_film": {"about": "In r²SCAN. The shares of the conductance along [11-20] weigh each state by its projections on the atoms' spheres, which favour d orbitals.", "layers": 5, "spacings_of_the_top_layers_in_the_bulk_and_here_A": [[2.132, 2.038], [2.132, 2.165], [2.132, 2.151]], "the_cover": {"atoms_per_nm2": 7.9, "height_over_the_conductor's_highest_atom_A": 1.64, "bonds_within_1.25_times_its_shortest_A": {"Ru": [2.12, 2.33, 2.33]}, "percent_of_the_conductance": 1.1}, "percent_of_the_conductance_by_layer_from_the_top": [["Ru2", 24.7], ["Ru2", 14.0], ["Ru2", 17.0], ["Ru2", 18.4], ["Ru2", 24.8]]}, "structure_in_r²SCAN": {"repeat_A": [[4.063, 2.3458, 0.0], [-1.3543, 2.3458, 0.0]], "currents'_directions": {"[11-20]": [1.0, 0.0, 0.0], "[1-100]": [0.0, -1.0, 0.0]}, "atoms_A": [["Ru", 1.349, 0.777, 7.493], ["Ru", 2.706, 1.561, 9.538], ["Ru", 1.355, 0.781, 11.689], ["Ru", 2.703, 1.559, 13.868], ["Ru", 1.306, 0.752, 15.884], ["Ru", 2.71, 3.127, 7.477], ["Ru", 4.057, 3.905, 9.526], ["Ru", 2.698, 3.12, 11.677], ["Ru", 4.059, 3.906, 13.827], ["Ru", 2.702, 3.122, 15.887], ["F", 0.146, 0.083, 17.522]]}, "run_times": ["r²SCAN relaxation of a bulk crystal, in VASP, 2 runs (2 atoms): 24 to 67 s each on 16 vCPUs (AMD EPYC).", "r²SCAN bands of a bulk crystal, in VASP (2 atoms): 178 s on 16 vCPUs (AMD EPYC).", "PBEsol relaxation of a bulk crystal, in VASP, 2 runs (2 atoms): 9 to 29 s each on 16 vCPUs (AMD EPYC).", "PBEsol bands of a bulk crystal, in VASP (2 atoms): 74 s on 16 vCPUs (AMD EPYC).", "RPBE relaxation of a bulk crystal, in VASP, 2 runs (2 atoms): 18 to 44 s each on 16 vCPUs (AMD EPYC, Intel Xeon).", "RPBE bands of a bulk crystal, in VASP (2 atoms): 67 s on 16 vCPUs (AMD EPYC).", "PBEsol relaxation of a film, in VASP, 10 runs (5 to 11 atoms): 49 to 1,018 s each on 16 vCPUs (AMD EPYC, Intel Xeon).", "r²SCAN relaxation of a film, in VASP, 3 runs (5 to 11 atoms): 162 to 1,058 s each on 16 vCPUs (AMD EPYC).", "r²SCAN single point of a film, in VASP, 7 runs (5 to 11 atoms): 166 to 1,377 s each on 16 vCPUs (AMD EPYC, Intel Xeon).", "r²SCAN bands of a film, in VASP, 2 runs (5 to 11 atoms): 1,468 to 8,232 s each on 16 vCPUs (AMD EPYC).", "r²SCAN single point of a bulk crystal, in VASP (2 atoms): 41 s on 16 vCPUs (AMD EPYC).", "PBEsol bands of a film, in VASP, 2 runs (5 to 11 atoms): 755 to 4,823 s each on 16 vCPUs (AMD EPYC).", "PBEsol single point of a bulk crystal, in VASP (2 atoms): 17 s on 16 vCPUs (AMD EPYC).", "RPBE bands of a film, in VASP, 2 runs (5 to 11 atoms): 357 to 5,976 s each on 16 vCPUs (AMD EPYC).", "RPBE single point of a bulk crystal, in VASP (2 atoms): 25 s on 16 vCPUs (Intel Xeon).", "PBEsol relaxation of a film, in VASP, which ended unfinished, 2 runs (11 atoms): 1,955 to 2,201 s each on 16 vCPUs (AMD EPYC).", "r²SCAN relaxation of a molecule, in VASP, 2 runs (2 atoms): 22 to 31 s each on 16 vCPUs (AMD EPYC).", "r²SCAN single point of a molecule, in VASP (2 atoms): 42 s on 16 vCPUs (AMD EPYC).", "PBEsol single point of a film, in VASP (5 atoms): 108 s on 16 vCPUs (Intel Xeon).", "PBEsol relaxation of a molecule, in VASP, 2 runs (2 atoms): 6 to 47 s each on 16 vCPUs (AMD EPYC).", "PBEsol single point of a molecule, in VASP (2 atoms): 12 s on 16 vCPUs (AMD EPYC).", "RPBE single point of a film, in VASP (5 atoms): 197 s on 16 vCPUs (Intel Xeon).", "RPBE relaxation of a molecule, in VASP, 2 runs (2 atoms): 8 to 17 s each on 16 vCPUs (AMD EPYC).", "RPBE single point of a molecule, in VASP (2 atoms): 12 s on 16 vCPUs (AMD EPYC)."]}